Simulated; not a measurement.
{"formula": "LuMnO3", "space_group": "P6_3cm", "property": "the elastic constants, and the bulk, shear and Young's moduli", "method": {"name": "small strains, starting from the crystal as relaxed in LAK", "program": "VASP 6.6.1", "run_in": "LAK", "as_run": ["VASP strained the relaxed crystal, in LAK."], "in_general": "The cell is strained slightly along each independent direction, its atoms are relaxed, and the elastic constants are read from the stresses, in the ground state's own method and magnetic order. The moduli are Hill's means for a dense polycrystal at 0 K. They say how a perfect crystal gives at first, and nothing of when it yields or breaks. Our DFT code, VASP or ABINIT gives the forces and stresses, and our own scripts fit the constants to them. Outside our DFT code they also relax the atoms, and they correct VASP's stress for its cutoff."}, "notes": ["VASP strained the relaxed crystal, in LAK."], "structure": {"cell": {"a": 6.08, "c": 11.479}, "sites": [["Lu", "2a", 0, 0, 0], ["Lu", "4b", "1/3", "2/3", 0.0447], ["Mn", "6c", 0.3337, 0, 0.2756], ["O", "2a", 0, 0, 0.301], ["O", "4b", "1/3", "2/3", 0.2541], ["O", "6c", 0.3047, 0, 0.1115], ["O", "6c", 0.3619, 0, 0.4392]], "relaxed_in": "LAK", "starting_structure": "a measured one from the Crystallography Open Database"}, "values": {"bulk_modulus_in_GPa": 180, "shear_modulus_in_GPa": 83, "Young's_modulus_in_GPa": 215}, "notes_on_the_results": {"notes": ["Elastic constants in GPa (atoms relaxed under strains of about 1%, x along a and y in the plane of a and b, averaged over magnetic domains): C₁₁ = 248, C₁₂ = 123, C₁₃ = 136, C₃₃ = 363, C₄₄ = 105.", "A polycrystal, by Hill's mean: bulk modulus 180 GPa, shear modulus 82.8 GPa, Young's modulus 215 GPa, Poisson's ratio 0.30."], "on_the_method": {"caveats": ["Its ground state is ferrimagnetic by opposed spins, unequal in size or number, on sites that are all alike in the starting structure."]}}, "run_times": {"this_calculation": ["The learned potential PET-OMat, finite-difference Hessian to precondition DFT's relaxation, 7 runs (30 atoms): 20 to 26 s each on 4 vCPUs (AMD EPYC), summing to 2.8 min.", "VASP, LAK relaxation in a fixed cell for the elastic constants, 7 runs (30 atoms, 75 k-points, spin-polarised): from 59 min (6 steps) to 2.6 h (8 steps) on 32 vCPUs, summing to 11 h.", "Together these used 345 vCPU-hours."]}}